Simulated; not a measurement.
{"formula": "NiFeO3", "space_group": "R3", "property": "electric field gradients and quadrupole couplings", "method": {"name": "r²SCAN+U (U = 2.4 eV on Ni and 2.5 eV on Fe)", "program": "our DFT code", "known_error": "In our tests on 74 crystals, none a known magnet or with a U, 83 quadrupole couplings lay typically 10% from the measured ones, but small ones can be far off, and in four salts with nearly degenerate d orbitals Fe's Mössbauer splittings were mostly 1.6 to 3 times too large."}, "notes": ["The gradients are for atoms at rest. Vzz is the tensor's principal value of largest size. A coupling is the size of eQVzz/h, for the isotope's tabulated quadrupole moment Q (Stone, IAEA, INDC(NDS)-0833, 2021). A site's number counts its element's sites in the structure's order.", "The gradients are those of the magnetic state, whose order, uneven filling of the orbitals or slight distortion can give a site a gradient or an asymmetry that the structure's symmetry forbids. Where it makes a site's atoms differ, the largest is given. An NQR line leaves out the hyperfine field of that order, which would split it.", "The remaining notes are on the crystal's structure and ground state.", "In our tests on oxides, the gap in r²SCAN with a U missed measured ones by 0.5 eV on average, and was about as often too wide as too narrow.", "r²SCAN+U can choose the wrong magnetic order, or give one to a crystal that really has none."], "caution": "Some of these results are doubtful; see the notes after them.", "structure": {"cell": {"a": 4.979, "c": 13.539}, "sites": [["Ni", "3a", 0, 0, 0], ["Ni", "3a", 0, 0, 0.2924], ["Fe", "3a", 0, 0, 0.5001], ["Fe", "3a", 0, 0, 0.7983], ["O", "9b", -0.002, 0.7036, 0.893], ["O", "9b", 0.0065, 0.367, 0.0662]], "relaxed_in": "r²SCAN+U (U = 2.4 eV on Ni and 2.5 eV on Fe)", "starting_structure": "a calculated one from the Materials Project"}, "values": {"sites": {"Ni1": {"Vzz_1e21_V_per_m2": -0.48, "asymmetry": 0.0, "isotope": "61Ni", "quadrupole_coupling_size_MHz": 1.89, "highest_NQR_line_MHz": 0.943}, "Ni2": {"Vzz_1e21_V_per_m2": -0.08, "asymmetry": 0.0, "isotope": "61Ni", "quadrupole_coupling_size_MHz": 0.314, "highest_NQR_line_MHz": 0.157}, "Fe1": {"Vzz_1e21_V_per_m2": 3.55, "asymmetry": 0.0}, "Fe2": {"Vzz_1e21_V_per_m2": 1.41, "asymmetry": 0.0}, "O1": {"Vzz_1e21_V_per_m2": 6.89, "asymmetry": 0.75, "Vzz_axis": "towards a neighbouring Fe", "isotope": "17O", "quadrupole_coupling_size_MHz": 4.27, "highest_NQR_line_MHz": 1.18}, "O2": {"Vzz_1e21_V_per_m2": 8.22, "asymmetry": 0.57, "Vzz_axis": "towards a neighbouring Fe", "isotope": "17O", "quadrupole_coupling_size_MHz": 5.09, "highest_NQR_line_MHz": 1.44}}}, "ground_state": {"method": "r²SCAN+U", "program": "our DFT code", "energy_above_hull_meV_per_atom": 93, "magnetic_order": "ferrimagnetic", "kind_of_order_is_decided_in_this_method": false}, "notes_on_the_results": {"notes": ["By Löwdin's projections, O1's p orbital along the axis of Vzz holds 1.58 electrons, and the two across it 1.76 each on average; O2's p orbital along the axis of Vzz holds 1.55 electrons, and the two across it 1.76 each on average. These counts move charge from anions to cations, so they compare only between sites with like neighbours, and to about 0.03 electron. In our tests such counts followed large changes of a gradient, but not always those of about 10%.", "The gradient at Ni1 and Ni2 is less sure than the known error says. In our repeats of gradients over 0.3 × 10²¹ V/m² that passed our other checks, our DFT code's and VASP's sizes differed by over a quarter at 17 of 48 sites of Ni and 12 of 44 of Ir, against 4% of all others.", "The remaining notes are on the crystal's structure and ground state.", "The magnetic order is undecided, since the runs disagree on how the lowest states rank."]}, "run_times": {"this_property": ["Our DFT code, r²SCAN+U single point with electric field gradients (10 atoms, 432 k-points, spin-polarised): 56 s on 4 vCPUs (AMD EPYC).", "Our DFT code, r²SCAN+U single point (10 atoms, 432 k-points, spin-polarised): 67 s on 4 vCPUs (AMD EPYC).", "Together these used 8.2 vCPU-minutes."]}}